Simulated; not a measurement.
{"formula": "BaPd2Sb2", "space_group": "I4/mmm", "property": "electron–phonon coupling and superconductivity", "method": {"name": "An attempt at harmonic phonons and their coupling to the electrons by linear response in PBEsol, with spin–orbit coupling", "program": "dft", "known_error": "In our tests on 11 heavy superconductors it gave 0.4 to 3.4 times the measured transition temperatures, and typically 0.8 times."}, "notes": ["The second relaxation and the linear response have no dispersion forces.", "The second relaxation has no spin–orbit coupling.", "It's in PBEsol since we don't run r²SCAN's linear response with spin–orbit coupling."], "caution": "The crystal's structure or ground state is in some doubt; see the notes after the results.", "values": {"electron_phonon_coupling_lambda": null, "superconducting_temperature_K": null}, "structure": {"cell": {"a": 4.715, "c": 11.056}, "sites": [["Ba", "2a", 0, 0, 0], ["Pd", "4d", 0, 0.5, 0.25], ["Sb", "4e", 0, 0, 0.3653]], "relaxed_in": "r²SCAN+rVV10", "starting_structure": "a calculated one from the Materials Project"}, "ground_state": {"method": "r²SCAN+rVV10", "program": "dft", "energy_above_hull_meV_per_atom": 12, "magnetic_order": "none"}, "notes_on_the_results": {"notes": ["No value is given. In PBEsol it has an imaginary harmonic phonon, of 5.5i meV at Γ. The crystal may distort, or be held by its atoms' own motion, or the functional may be wrong. Over the two modes of that frequency, Pd has 64% of the atoms' mean square displacement and Sb 36%. That displacement is 100% in the plane of a and b. Of the mean square motion between Pd and its nearest neighbours (Sb), 2% is along the bonds and the rest across them. For the linear response, the crystal was first relaxed again in PBEsol, where its volume is 1.7% smaller.", "The remaining notes are on the crystal's structure and ground state.", "The crystal lies 12 meV per atom above another structure of this formula, one from the Materials Project in space group P4/nmm."]}, "run_times": {"this_property": ["PBEsol single point, 2 runs (5 atoms): 5 s (75 k-points) and 9 s (864 k-points) on 4 vCPUs (AMD EPYC).", "PBEsol relaxation (5 atoms, 400 k-points, 5 steps): 9 s on 4 vCPUs (AMD EPYC).", "PBEsol+SOC DFPT electron–phonon coupling with its ground state, Boltzmann resistivity and Eliashberg equations, stopped early after an imaginary phonon (5 atoms, 432 k-points, 16-point q-mesh): 9.2 min on 60 vCPUs (Intel Xeon).", "Together these used 9.2 vCPU-hours."]}}